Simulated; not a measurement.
{"material": "amorphous Si₆Se₉₄", "family": "infrared chalcogenide glasses", "design": {"base": "Se", "second": "Si", "second_percent": 6, "third": null, "third_percent": 0, "fourth": null, "fourth_percent": 0}, "nominal_atomic_percent": {"Se": 94.0, "Si": 6.0}, "method": "One cell of this glass, which learned potentials quenched from the melt and DFT then relaxed. One cell's values scatter about the glass's. The melts were cooled under a load, which was chosen to bring six trial glasses near their measured densities. So fast a quench leaves more disorder than a real glass has, and the composition may really crystallise or unmix. VASP then calculated the cells in r²SCAN+rVV10 at one k-point, without spin. A learned potential proposes how the ions follow a strain or a field, and directions in which it slides are pinned. That can leave one cell's modulus a fifth too high. The moduli are Voigt's averages, an upper bound. Neighbours are counted within 0.4 Å of the sum of their covalent radii but not across four-membered rings, and their means are over the atoms. The mean bond length averages each kind of bond's median. The formation energy is from the elements' crystals and molecules, with no correction. The electrons' responses are plain r²SCAN's. The spectrum is of independent electrons on a finer mesh, with the empty bands raised by HSE06's shift. Tauc's line is fitted where α is 100,000 to 400,000 per cm. The index is at 1550 nm, from that spectrum alone. The index leaves out the defects' absorption, below the Tauc gap or under 0.25 eV in r²SCAN. A nearly gapless cell's index can be a fifth from the others'.", "check_against_measurements": {"summary": "Against measurements on chalcogenide films and glasses, this method's mean error, and its root-mean-square error in a change, were: density 3% low and 4% (32 cases, and 1 with no value); Young's modulus 14% low and 20% (32 cases); index 7% high and 11% (18 cases); dielectric constant κ 4% high and 24% (8 cases, and 2 with no value); Tauc gap 22% low and 29% (27 cases). Over amorphous materials of all sorts, they were 1% high and 2% for 50 bond lengths, and 1% high and 13% for 53 coordination numbers. Between like materials the Tauc gap did no better than predicting no change. There were too few cases to judge dielectric constant κ. No formation energy or thermal conductivity was compared.", "properties": {"density": {"bar": "met", "least_change_taken_as_resolved": "10%"}, "Young's modulus": {"bar": "missed, with an error in a change of 20%, against a bar of 13% and 44% for predicting no change", "least_change_taken_as_resolved": "22%"}, "refractive index": {"bar": "missed, with an error in a change of 11%, against a bar of 3.5% and 22% for predicting no change", "least_change_taken_as_resolved": "13%"}, "mean bond length": {"bar": "missed, with an error in a change of 2.7% among films, against a bar of 2% and 22% for predicting no change", "least_change_taken_as_resolved": "4%"}, "mean coordination number": {"bar": "missed, with an error in a change of 13% (15% among films), against a bar of 10% and 69% for predicting no change", "least_change_taken_as_resolved": "17%"}}, "failed": {"Tauc gap, between like materials": "an error in a change of 29%, against a bar of 9% and 24% for predicting no change"}}, "atoms_in_the_cell": {"Se": 94, "Si": 6}, "density_g_per_cm3": 4.116, "youngs_modulus_gpa": 12.812, "mean_coordination": 2.12, "mean_bond_length_angstrom": 2.343, "formation_energy_ev_per_atom": 0.006, "static_dielectric_constant": 7.673, "refractive_index": 2.56, "tauc_gap_ev": 1.537, "bulk_modulus_gpa": 10.533, "shear_modulus_gpa": 4.938, "electronic_dielectric_constant": 6.496, "hse06_gap_between_levels_at_gamma_ev": 1.951, "failures": [], "structure_from_the_learned_potential": {"cubic_cell_side_angstrom": 14.59, "positions_angstrom": {"Se": [[6.827, 11.406, 0.501], [4.648, 13.608, 8.743], [14.424, 4.019, 14.188], [6.339, 10.285, 6.495], [3.548, 4.587, 5.951], [5.22, 12.758, 12.238], [7.341, 13.996, 2.979], [3.054, 12.637, 11.495], [12.835, 6.293, 2.332], [12.368, 10.682, 13.572], [10.469, 0.57, 1.012], [6.767, 0.461, 6.091], [14.301, 11.008, 8.087], [9.431, 12.469, 5.685], [3.596, 2.549, 4.773], [2.865, 7.723, 4.985], [13.295, 13.936, 13.023], [0.995, 12.328, 2.859], [0.874, 9.787, 11.756], [11.746, 8.124, 10.254], [1.646, 7.802, 12.834], [5.393, 3.808, 13.341], [14.216, 2.885, 3.365], [7.028, 0.508, 14.055], [10.952, 3.322, 12.907], [9.091, 3.279, 14.363], [9.571, 5.022, 2.774], [10.093, 7.715, 5.608], [13.604, 13.028, 10.913], [1.893, 1.05, 7.406], [4.178, 8.769, 0.921], [6.764, 6.511, 4.236], [10.635, 4.702, 9.358], [11.705, 8.484, 14.201], [8.264, 6.449, 11.329], [13.331, 0.293, 9.457], [6.545, 5.975, 0.597], [1.058, 5.177, 8.928], [2.016, 5.515, 2.264], [8.496, 12.302, 11.691], [8.994, 13.727, 9.821], [0.274, 3.557, 5.533], [6.033, 8.132, 9.394], [0.134, 3.269, 12.028], [13.632, 11.444, 5.857], [2.85, 13.529, 7.203], [12.274, 1.568, 3.948], [8.511, 7.36, 0.311], [0.349, 9.04, 1.527], [6.571, 11.179, 10.958], [1.081, 9.115, 8.055], [5.218, 10.338, 4.429], [2.926, 10.131, 4.79], [10.623, 11.292, 7.247], [4.529, 11.058, 0.97], [8.609, 5.29, 8.17], [3.224, 10.079, 8.015], [7.963, 8.262, 12.873], [0.876, 0.416, 13.285], [9.579, 1.156, 10.762], [4.554, 4.195, 9.466], [5.908, 7.969, 7.128], [11.61, 5.576, 12.808], [7.683, 2.61, 10.845], [2.212, 14.142, 2.131], [4.09, 9.508, 10.094], [10.634, 11.996, 14.394], [9.081, 4.18, 6.152], [7.861, 11.724, 2.571], [9.758, 9.088, 3.68], [12.951, 4.404, 6.467], [9.342, 0.628, 3.08], [1.987, 5.081, 14.564], [6.689, 2.873, 2.709], [5.763, 0.966, 8.139], [4.119, 1.95, 12.495], [0.241, 13.256, 4.984], [0.555, 7.389, 4.922], [14.126, 5.24, 10.683], [4.649, 0.51, 14.251], [12.035, 2.432, 7.53], [11.743, 13.241, 1.501], [10.261, 10.008, 10.544], [1.715, 11.469, 13.105], [9.07, 0.129, 6.432], [11.882, 9.935, 3.182], [0.916, 1.215, 9.524], [12.812, 0.751, 6.034], [3.91, 8.122, 13.225], [4.336, 3.052, 2.607], [3.116, 6.012, 9.752], [5.457, 4.634, 7.324], [0.824, 1.093, 0.926], [9.041, 10.037, 8.586]], "Si": [[8.931, 5.967, 4.762], [7.314, 2.56, 13.077], [12.723, 8.471, 1.641], [7.288, 5.062, 2.544], [0.368, 7.06, 2.673], [10.511, 6.344, 10.938]]}}, "structure_relaxed_by_dft": {"cubic_cell_side_angstrom": 14.522, "positions_angstrom": {"Se": [[6.417, 11.674, 0.463], [4.7, 12.988, 8.271], [14.447, 4.024, 14.088], [6.376, 10.095, 6.523], [3.527, 4.518, 5.789], [5.072, 12.695, 12.041], [7.14, 13.925, 3.181], [2.905, 12.465, 11.286], [12.693, 6.336, 2.331], [12.268, 10.746, 13.555], [10.218, 0.714, 1.183], [7.076, 0.977, 6.791], [14.362, 10.98, 8.088], [9.326, 12.481, 5.819], [3.526, 2.425, 4.692], [2.884, 7.764, 4.854], [13.191, 13.858, 12.982], [0.769, 12.239, 2.715], [0.747, 9.581, 11.824], [11.804, 8.108, 10.233], [1.827, 7.601, 12.751], [5.326, 3.857, 13.037], [14.02, 3.007, 3.308], [6.918, 0.577, 13.964], [10.942, 3.325, 12.932], [8.968, 3.446, 14.22], [9.478, 4.992, 2.734], [10.1, 7.817, 5.489], [13.532, 12.921, 10.882], [2.005, 0.996, 7.344], [4.222, 8.708, 0.986], [6.764, 6.676, 4.125], [10.599, 4.66, 9.328], [11.412, 8.6, 14.16], [8.312, 6.4, 11.301], [13.323, 0.261, 9.438], [6.433, 5.935, 0.53], [1.148, 5.204, 8.893], [1.951, 5.403, 2.223], [8.383, 12.158, 11.779], [9.142, 13.519, 9.966], [0.262, 3.539, 5.45], [6.028, 7.986, 9.434], [0.066, 3.297, 11.915], [13.499, 11.475, 5.959], [2.879, 13.44, 6.785], [12.214, 1.449, 3.897], [8.274, 7.49, 0.325], [0.323, 8.939, 1.275], [6.482, 11.12, 10.812], [1.099, 9.015, 7.955], [5.261, 10.293, 4.468], [2.947, 10.171, 4.818], [10.543, 11.177, 7.27], [4.255, 11.026, 1.176], [8.612, 5.411, 8.169], [3.286, 9.911, 7.937], [7.838, 8.265, 12.726], [0.884, 0.337, 13.209], [9.684, 1.054, 10.859], [4.456, 3.817, 9.255], [5.929, 7.77, 7.169], [11.622, 5.574, 12.806], [7.792, 2.521, 10.706], [2.163, 13.963, 2.069], [4.091, 9.444, 10.064], [10.603, 12.2, 14.295], [9.012, 4.307, 6.123], [7.713, 11.762, 2.414], [9.756, 9.252, 3.618], [12.996, 4.513, 6.546], [9.171, 0.575, 3.302], [2.159, 4.827, 14.486], [6.611, 2.92, 2.766], [5.863, 0.418, 8.735], [4.078, 1.97, 12.235], [0.185, 13.176, 4.87], [0.587, 7.364, 4.762], [14.142, 5.329, 10.644], [4.536, 0.635, 14.08], [11.923, 2.499, 7.424], [11.737, 13.47, 1.472], [10.241, 9.905, 10.566], [1.647, 11.344, 12.988], [9.265, 0.156, 6.813], [11.911, 10.022, 3.118], [1.033, 1.065, 9.466], [12.843, 0.826, 6.043], [4.007, 8.222, 13.174], [4.258, 2.85, 2.519], [3.262, 5.722, 9.861], [5.406, 4.413, 7.177], [0.88, 1.082, 0.888], [9.019, 9.855, 8.599]], "Si": [[8.912, 6.06, 4.687], [7.26, 2.594, 12.911], [12.61, 8.496, 1.561], [7.192, 5.112, 2.512], [0.347, 7.022, 2.513], [10.565, 6.32, 10.907]]}}, "run_times": ["melt and quench on a learned NEP in LAMMPS, and an anneal on PET-MAD-S 1.6, 6 runs (100 atoms): 1,078 to 1,423 s each on 4 vCPUs (AMD EPYC).", "r²SCAN+rVV10 relaxation in VASP, 6 runs (100 atoms): 610 to 7,046 s each on 16 vCPUs (AMD EPYC).", "r²SCAN response to a field in VASP, 4 runs (100 atoms): 952 to 2,304 s each on 16 vCPUs (Intel Xeon).", "r²SCAN+rVV10 force constants in VASP, 4 runs (100 atoms): 396 to 721 s each on 16 vCPUs (AMD EPYC, Intel Xeon).", "r²SCAN+rVV10 elastic constants in VASP, 6 runs (100 atoms): 612 to 1,822 s each on 16 vCPUs (AMD EPYC, Intel Xeon).", "HSE06 levels in VASP, 4 runs (100 atoms): 154 to 221 s each on 16 vCPUs (AMD EPYC, Intel Xeon).", "r²SCAN optical spectrum in VASP, 4 runs (100 atoms): 415 to 696 s each on 16 vCPUs (AMD EPYC, Intel Xeon)."]}